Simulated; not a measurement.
{"formula": "C3H4N4", "space_group": "P-1", "property": "spin–orbit splittings at the band edges", "method": {"name": "r²SCAN with spin–orbit coupling", "program": "dft", "known_error": "In our tests on 11 semiconductors with no atom heavier than tellurium, r²SCAN's split-off energies were typically 5% under the measured ones (in Carrier and Wei, arXiv:cond-mat/0403409), while its gaps are usually too narrow, and its spin splittings have had only one test against measurement (Sakano et al., arXiv:1205.3005)."}, "notes": ["The bands, and so the gap, were made self-consistent with spin–orbit coupling, with no atom moved.", "The crystal has an inversion, which with time reversal keeps every level twofold, so no band's spins are split.", "Coordinates of k are in the reciprocal axes of the conventional cell.", "The remaining notes are on the crystal's structure and ground state.", "In a crystal of molecules, the gap in r²SCAN+rVV10 was typically 35 to 45% narrower than by G₀W₀ in our tests."], "structure": {"cell": {"a": 5.042, "b": 6.057, "c": 6.766, "alpha": 85.29, "beta": 79.27, "gamma": 78.75}, "sites": [["C", "2i", 0.1083, 0.4871, 0.2024], ["C", "2i", 0.1925, 0.1226, 0.6876], ["C", "2i", 0.2929, 0.3228, 0.6353], ["H", "2i", 0.1941, 0.1479, 0.1654], ["H", "2i", 0.3088, 0.9577, 0.6475], ["H", "2i", 0.4522, 0.3021, 0.0473], ["H", "2i", 0.4967, 0.3212, 0.5471], ["N", "2i", 0.0583, 0.8721, 0.2083], ["N", "2i", 0.1441, 0.52, 0.687], ["N", "2i", 0.2115, 0.6792, 0.1495], ["N", "2i", 0.2704, 0.2948, 0.1427]], "relaxed_in": "r²SCAN+rVV10", "starting_structure": "a measured one from the Crystallography Open Database"}, "values": {"r²SCAN_gap_without_the_coupling_eV": 2.38, "r²SCAN_gap_with_the_coupling_eV": 2.38, "valence_top_at": "zone-boundary point k = (0.5, 0.5, 0.5)", "conduction_bottom_at": "near k = (0.5, 0.46, −0.04)", "valence_spin_splitting_meV": 0, "valence_spin_splitting_coefficient_α_eV_Å": 0, "conduction_spin_splitting_meV": 0, "conduction_spin_splitting_coefficient_α_eV_Å": 0}, "ground_state": {"method": "r²SCAN+rVV10", "program": "dft", "energy_above_hull_meV_per_atom": 246, "magnetic_order": "none"}, "notes_on_the_results": {"notes": ["Without the coupling, neither edge is a threefold level that lies clear of the other bands, so no split-off energy is given.", "The remaining notes are on the crystal's structure and ground state.", "Its volume ends 8% smaller than in the measured structure from which it began. The calculation leaves out thermal and zero-point expansion."]}, "run_times": {"this_property": ["r²SCAN single point (22 atoms, 60 k-points): 10 s on 4 vCPUs (AMD EPYC).", "r²SCAN single point (22 atoms, 210 k-points): 8 s on 16 vCPUs (AMD EPYC).", "r²SCAN single point with band energies, 3 runs (22 atoms, 60 k-points): from 6 s (bands at 46 k-points) to 8 s (bands at 179 k-points) on 16 vCPUs (AMD EPYC), summing to 20 s.", "r²SCAN+SOC single point with band energies (22 atoms, 60 k-points, with a search for the band edges over many further k-points): 9 s on 16 vCPUs (AMD EPYC).", "Together these used 11 vCPU-minutes."]}}